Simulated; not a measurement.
{"formula": "YSbBr6", "space_group": "C2", "property": "Mössbauer parameters", "of": {"nucleus": "121Sb"}, "method": {"name": "r²SCAN+rVV10", "program": "dft", "known_error": "In our tests its isomer shifts missed 16 measured ones by 0.5 mm/s on average, and its quadrupole couplings missed 83 measured ones of various elements, three of them Sb's, by 10% in the median."}, "notes": ["The parameters are for atoms at rest. Velocities are for the γ ray of 37.13 keV. The coupling is eQVzz, for the ground level's tabulated quadrupole moment Q of −543 mb (Stone, IAEA, INDC(NDS)-0833, 2021).", "The isomer shift is against InSb, from the density at the nucleus by a straight line that is fitted to the measured shifts of 16 sites. In our tests that line put InSb itself at +0.47 mm/s, and not at zero. How well it ranks similar crystals hasn't been tested.", "Spin–orbit coupling is left out, which can move the gradients at and beside Sb. In our tests it moved some heavy elements' by next to nothing, and Bi's in Bi₂Se₃ by over half.", "The remaining notes are on the crystal's structure and ground state.", "The gap of a halide in r²SCAN+rVV10 is typically 25 to 35% too narrow, by our tests.", "With spin–orbit coupling a gap in r²SCAN+rVV10 is usually too narrow, so it needn't be nearer the real one than the gap without."], "structure": {"cell": {"a": 7.051, "b": 12.199, "c": 6.752, "beta": 110.18}, "sites": [["Y", "2a", 0, 0, 0], ["Sb", "2a", 0, 0.3328, 0], ["Br", "4c", 0.236, 0.1654, 0.2552], ["Br", "4c", 0.2452, 0.995, 0.7507], ["Br", "4c", 0.2468, 0.3388, 0.7505]], "relaxed_in": "r²SCAN+rVV10", "starting_structure": "a calculated one from the Open Quantum Materials Database"}, "values": {"sites": {"Sb": {"isomer_shift_mm_per_s": -9.75, "quadrupole_coupling_mm_per_s": 0.17, "Vzz_1e21_V_per_m2": -0.38, "asymmetry": 0.35, "Vzz_axis": "at 43° to its shortest bond (to Br)"}}}, "ground_state": {"method": "r²SCAN+rVV10", "program": "dft", "energy_above_hull_meV_per_atom": 9, "magnetic_order": "none"}, "notes_on_the_results": {"notes": ["By Löwdin's projections, Sb's valence shell holds 1.98 s and 2.11 p electrons, of which the p orbital along the axis of Vzz holds 0.70 electrons, and the two across it 0.70 each on average. These counts move charge from anions to cations, so they compare only between sites with like neighbours, and to about 0.03 electron. In our tests an imbalance of under 0.2 electron followed the gradient poorly. In a few test crystals an s electron was worth about −19 mm/s of shift, and a p electron +1."]}, "run_times": {"this_property": ["r²SCAN+rVV10 single point with electric field gradients (8 atoms, 135 k-points): 41 s on 4 vCPUs (Intel Xeon).", "r²SCAN+rVV10 single point (8 atoms, 135 k-points): 52 s on 4 vCPUs (Intel Xeon).", "Together these used 6.2 vCPU-minutes."]}}